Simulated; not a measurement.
{"subject": "cubic SrTiO₃ with Cl on 4.17% of the O sites (2.1×10²¹ cm⁻³)", "series": ["Dopants on 4.17% of the O sites of cubic SrTiO₃ (2.1×10²¹ cm⁻³)", "Cl on O in cubic SrTiO₃"], "host": {"name": "cubic SrTiO₃", "space_group": "Pm-3m", "conventional_vectors_ang": {"a": [3.907, 0.0, 0.0], "b": [0.0, 3.907, 0.0], "c": [0.0, 0.0, 3.907]}, "about": "Its lattice was relaxed beforehand in our DFT code, with r²SCAN. It's kept cubic, as at room temperature, though its octahedra would turn at 0 K.", "conduction_edge_at": "Γ", "valence_edge_at": "R"}, "cell": {"about": "One neutral dopant in a periodic cell with the undoped lattice, so the dopants form an ordered array, all of them substitutional, with no pairs, clusters or compensating defects. It doesn't show whether so much can be dissolved, or how much of it would be active in a real sample. In particular, one neutral dopant can't form a negative DX centre by taking another's electron.", "formula": "Sr8Ti8O23Cl", "nearest_dopants_apart_ang": 7.8, "vectors_ang": [[7.813, 0.0, 0.0], [0.0, 7.813, 0.0], [0.0, 0.0, 7.813]]}, "structure": {"method": "r²SCAN in VASP 6.6.1 (our patched build), on a k-mesh of 4×4×4, shifted off Γ, with our own optimiser. PBEsol first relaxed 6 starts with no symmetry in a cell of 80 atoms: the dopant on its site, with its neighbours moved out or in, with a bond broken in either of two ways, and shaken. r²SCAN then relaxed the lowest few there, each with the symmetry that it nearly had, and the best once more with no symmetry and a bond stretched. The lowest, and up to three others that might be lower at this concentration, were then relaxed in this cell. A form with less symmetry is taken only if it's lower by about 0.03 eV. In r²SCAN, a dopant whose valence differs from the replaced atom's began with a moment, and unless one is given lost it, or was lower without it. A hybrid's own relaxation, which wasn't run, might trap a carrier that this leaves free. On a k-mesh of 6×6×6, shifted off Γ, the best form's forces were large, so it was relaxed again there.", "site": "O site, beside 2 Ti", "point_group": "4/mmm", "keeps_the_site's_symmetry": true, "dopant's_move_ang": 0.0, "bonds_ang": ["Ti 2.160", "Ti 2.160"], "the_replaced_atom's_bonds_ang": ["Ti 1.953", "Ti 1.953"], "atoms_near_the_dopant_ang": ["Cl 0.000 0.000 0.000", "Ti 2.160 0.000 0.000", "Ti -2.160 0.000 0.000", "O 2.027 -1.951 0.000", "O 2.027 0.000 -1.951", "O 2.027 0.000 1.951", "O 2.027 1.951 0.000", "O -2.027 -1.951 0.000", "O -2.027 0.000 -1.951", "O -2.027 0.000 1.951", "O -2.027 1.951 0.000", "Sr 0.000 -2.042 -2.042", "Sr 0.000 -2.042 2.042", "Sr 0.000 2.042 -2.042", "Sr 0.000 2.042 2.042"], "notes": ["Some starts went lower by distorting the host throughout the cell, and those forms weren't taken."]}, "lattice_strain": {"method": "r²SCAN in VASP 6.6.1 (our patched build): the doped cell's stress, less the undoped cell's and corrected for the plane waves' cutoff and the forces left on its atoms, over the host's stiffness. This is the strain that would free the cell, to first order, averaged over the dopant's orientations. It includes the free carriers' own effect. The bands below are at the undoped lattice, and the gap's further change is the undoped host's under this strain, in r²SCAN.", "known_error": "Against measured lattices, for 17 dopants in Si, Ge, diamond, GaAs, GaSb and two oxides, the median error in the strain over the dopants' density was 0.25 Å³, or 9%, with every sign right, which passed our check. In those oxides, Nb's in SrTiO₃ was 1% too large, and Sn's in In₂O₃ 37% too small. It has no layered host.", "mean_linear_strain_percent": 1.105, "linear_strain_over_the_dopants'_density_ang3": 5.27, "gap's_further_change_eV": -0.074}, "bands": {"method": "Each method is a self-consistent run in VASP 6.6.1 (our patched build) on the structure above, with a Gaussian smearing of 0.08 eV and no spin–orbit coupling. Our own script unfolds its orbitals by projecting them on the host's Bloch states. A doped cell's band edge is where most of the weight of the host's edge state has gone, so the dopant's own states may lie in the gap beyond it. Where the dopant splits degenerate states, an edge or valley is the mean of those that fold onto one k-point of the cell. Changes are from the same cell with no dopant, and an edge's own shift is against the mean potential at the cores of the host's atoms beyond the dopant's neighbours. A share on an atom is that of the weight within all the atoms' spheres. Carriers count as free where over half of their orbital (or 35%, if that gives a whole number of them) lies on the host's few states nearest the edge, or nearly all on its nearest dozen, and the edge itself holds some. Two filled orbitals that share one such state evenly count as one. The plane waves reach 430 eV, with the PAW files Cl_GW, O_GW, Sr_sv and Ti_sv. The undoped host's Fermi surface for that many carriers comes from fine k-meshes of its primitive cell, in the same method, at 0 K, and gives the rigid bands' values. The unfolded band's shift and slope at 2 pairs of k-points then give the values with the dopant, and those with the same carriers in a uniform background in its place. Those points lie away from the array's Bragg planes, on HSE06's surface for the nearest of 0.5, 1, 2 or 3 carriers in the cell. An ordered array also slows an orbital just by mixing in the host's states that it folds nearby, as a random alloy wouldn't. So the slope is divided by that which the same mixture of up to 14 of the nearest would have in the rigid bands. The Fermi level and the edges keep the array's repulsion between those states, except among nearly level ones, whose mean is taken. The optical mass is ne²/ε₀ωp², with ωp unscreened, so a measured plasma edge lies lower by about √ε∞. It has no enhancement by phonons. None of these functionals has the carriers' dynamical screening, which narrows a real doped crystal's gap, and only the hybrid has part of their exchange. The array folds host states near the conduction edge onto each other, and the dopant's self-consistent potential mixes them. The scattering potential is the root-mean-square matrix element between those that first become nearly level, about 0.09 eV from the edge and 0.80 Å⁻¹ apart, times the cell's volume. Where a second band is nearly level at the same wavevector, the mean includes the element with it too, which may be zero by symmetry. In the Born approximation the rate of scattering between them goes as its square. It isn't a mobility, and says nothing of scattering between other states. It's left out where the dopant mixes them strongly with further levels.", "known_error": "The masses missed our check against measured plasma energies: for 10 pairs of host and dopant, HSE06's median error was 32%, and the meta-GGAs' 19 to 34%. In HSE06, Mo in In₂O₃ got no mass, and counts as a miss. P in Ge was within 1%, Sn in In₂O₃ about 10% too light, C in GaAs 45% too heavy, and Nb in SrTiO₃ 65% too light. Two labs' masses for Al in ZnO themselves differ by a factor of 1.8. The rise of the absorption edge, or of the Fermi level over the valence edge, missed our check: for 10 donors in oxides and GaN, HSE06's was always above the measured one, by a median of 0.24 eV, or 82%, and the meta-GGAs' by 0.23 to 0.29 eV. It had the right order in 39 of the 41 pairs of one lab's samples that differ by over 0.05 eV. The gap's narrowing by carriers missed our check: for Si in β-Ga₂O₃ and Zn in GaAs, HSE06 gave only about 12% of that inferred from measurements, and the meta-GGAs about 5%. In our tests on F in ZnO and Al in Si, a cutoff of 620 eV with finer grids moved the meta-GGAs' change of gap, Fermi level and mass by at most 1%. For Al in 54 atoms of Si, a finer k-mesh moved HSE06's by 3%, 1% and under 1%. The array's shape matters. For 147 dopants in two shapes of cell, scaled to one concentration, r²SCAN's change of gap differed by a median of 0.012 eV (28% of it), and for one in ten by over 0.04 eV, or more than its own size. Between two shapes of cell, for 120 donors and acceptors in r²SCAN, the dopant's effect on the Fermi level differed by a median of 0.006 eV (2% of its depth), and for one in ten by over 0.04 eV (9%). Its effect on the mass differed by under 4% of the mass for nine in ten.", "HSE06, a screened hybrid": {"k_mesh": "3×3×3, through Γ", "spin": "It was run without spin.", "outcome": "Each dopant gives 1 free electron to the host's conduction band, or 2.1×10²¹ cm⁻³.", "undoped_gap_eV": 3.307, "gap_change_eV": 0.055, "conduction_edge": {"shift_eV": -0.016, "weight_kept_percent": 85, "on_the_dopant_percent": 1.1, "split_between": [{"shift_eV": -0.094, "weight_percent": 53}, {"shift_eV": 0.11, "weight_percent": 33}, {"shift_eV": 0.203, "weight_percent": 11}]}, "valence_edge": {"shift_eV": -0.07, "weight_kept_percent": 96, "on_the_dopant_percent": 3.6, "split_between": [{"shift_eV": -0.097, "weight_percent": 57}, {"shift_eV": -0.002, "weight_percent": 33}]}, "free_electrons": {"undoped_in_a_uniform_background": {"gap_change_eV": 0.125, "optical_mass_in_electron_masses": 0.713, "unscreened_plasma_energy_eV": 2.01}, "undoped_with_rigid_bands": {"optical_mass_in_electron_masses": 0.727, "unscreened_plasma_energy_eV": 1.99, "states_at_the_fermi_level_per_eV_cm3": 1.5e+22}}, "band_at_the_fermi_surface": {"slope_over_the_undoped_band's": 1.04, "at_each_pair_of_k_points": [1.0, 1.07], "with_only_the_seven_nearest_put_down_to_the_array": 1.04, "with_the_array's_own_slowing": 1.03, "weight_kept_percent": 92, "on_the_dopant_percent": 0.9, "mostly_in_its_shell": "d", "on_the_replaced_atom_when_undoped_percent": 0.1}, "scattering_potential_for_electrons_eV_ang3": 51.0, "notes": ["The dopant's effect on the Fermi level's depth is uncertain. Against the uniform background it's -0.03 eV by the sampled k-points, but +0.06 eV by the two cells' own k-meshes, of a depth of 0.23 eV."]}, "r²SCAN, a meta-GGA": {"k_mesh": "6×6×6, shifted off Γ", "spin": "It was started with a moment, and lost it.", "outcome": "Each dopant gives 1 free electron to the host's conduction band, or 2.1×10²¹ cm⁻³.", "undoped_gap_eV": 2.279, "gap_change_eV": 0.125, "conduction_edge": {"shift_eV": 0.06, "weight_kept_percent": 89, "on_the_dopant_percent": 1.0, "split_between": [{"shift_eV": 0.01, "weight_percent": 56}, {"shift_eV": 0.147, "weight_percent": 33}, {"shift_eV": 0.23, "weight_percent": 8}]}, "valence_edge": {"shift_eV": -0.065, "weight_kept_percent": 96, "on_the_dopant_percent": 3.4, "split_between": [{"shift_eV": -0.201, "weight_percent": 7}, {"shift_eV": -0.091, "weight_percent": 56}, {"shift_eV": 0.008, "weight_percent": 33}]}, "free_electrons": {"undoped_in_a_uniform_background": {"gap_change_eV": 0.177, "optical_mass_in_electron_masses": 0.789, "unscreened_plasma_energy_eV": 1.91}, "undoped_with_rigid_bands": {"optical_mass_in_electron_masses": 0.782, "unscreened_plasma_energy_eV": 1.92, "states_at_the_fermi_level_per_eV_cm3": 1.6e+22}, "rigid_bands'_change_with_spin_orbit_coupling": {"fermi_level's_depth_eV": 0.01, "optical_mass_percent": 0}}, "band_at_the_fermi_surface": {"slope_over_the_undoped_band's": 1.01, "at_each_pair_of_k_points": [0.98, 1.04], "with_only_the_seven_nearest_put_down_to_the_array": 1.01, "with_the_array's_own_slowing": 1.01, "weight_kept_percent": 91, "on_the_dopant_percent": 0.9, "mostly_in_its_shell": "d", "on_the_replaced_atom_when_undoped_percent": 0.1}, "scattering_potential_for_electrons_eV_ang3": 33.0, "notes": ["The dopant's effect on the Fermi level's depth is uncertain. Against the uniform background it's -0.03 eV by the sampled k-points, but +0.02 eV by the two cells' own k-meshes, of a depth of 0.20 eV."]}, "TASK, a meta-GGA made for band gaps": {"k_mesh": "6×6×6, shifted off Γ", "spin": "It was started with a moment, and lost it.", "outcome": "Each dopant gives 1 free electron to the host's conduction band, or 2.1×10²¹ cm⁻³.", "undoped_gap_eV": 2.708, "gap_change_eV": 0.135, "conduction_edge": {"shift_eV": 0.072, "weight_kept_percent": 86, "on_the_dopant_percent": 1.0, "split_between": [{"shift_eV": -0.002, "weight_percent": 53}, {"shift_eV": 0.167, "weight_percent": 33}, {"shift_eV": 0.211, "weight_percent": 11}]}, "valence_edge": {"shift_eV": -0.063, "weight_kept_percent": 96, "on_the_dopant_percent": 3.2, "split_between": [{"shift_eV": -0.2, "weight_percent": 11}, {"shift_eV": -0.084, "weight_percent": 51}, {"shift_eV": 0.012, "weight_percent": 33}]}, "free_electrons": {"undoped_in_a_uniform_background": {"gap_change_eV": 0.203, "optical_mass_in_electron_masses": 0.805, "unscreened_plasma_energy_eV": 1.89}, "undoped_with_rigid_bands": {"optical_mass_in_electron_masses": 0.801, "unscreened_plasma_energy_eV": 1.9, "states_at_the_fermi_level_per_eV_cm3": 1.7e+22}}, "band_at_the_fermi_surface": {"slope_over_the_undoped_band's": 1.01, "at_each_pair_of_k_points": [0.98, 1.02], "with_only_the_seven_nearest_put_down_to_the_array": 1.0, "with_the_array's_own_slowing": 1.0, "weight_kept_percent": 91, "on_the_dopant_percent": 0.9, "mostly_in_its_shell": "d", "on_the_replaced_atom_when_undoped_percent": 0.1}, "scattering_potential_for_electrons_eV_ang3": 36.0, "notes": ["The dopant's effect on the Fermi level's depth is uncertain. Against the uniform background it's -0.03 eV by the sampled k-points, but +0.02 eV by the two cells' own k-meshes, of a depth of 0.18 eV."]}, "LAK, a meta-GGA made for gaps and bonding": {"k_mesh": "6×6×6, shifted off Γ", "spin": "It was started with a moment, and lost it.", "outcome": "Each dopant gives 1 free electron to the host's conduction band, or 2.1×10²¹ cm⁻³.", "undoped_gap_eV": 2.488, "gap_change_eV": 0.133, "conduction_edge": {"shift_eV": 0.064, "weight_kept_percent": 89, "on_the_dopant_percent": 1.0, "split_between": [{"shift_eV": 0.012, "weight_percent": 56}, {"shift_eV": 0.153, "weight_percent": 33}, {"shift_eV": 0.23, "weight_percent": 7}]}, "valence_edge": {"shift_eV": -0.069, "weight_kept_percent": 96, "on_the_dopant_percent": 3.1, "split_between": [{"shift_eV": -0.098, "weight_percent": 56}, {"shift_eV": 0.008, "weight_percent": 33}]}, "free_electrons": {"undoped_in_a_uniform_background": {"gap_change_eV": 0.181, "optical_mass_in_electron_masses": 0.823, "unscreened_plasma_energy_eV": 1.87}, "undoped_with_rigid_bands": {"optical_mass_in_electron_masses": 0.817, "unscreened_plasma_energy_eV": 1.88, "states_at_the_fermi_level_per_eV_cm3": 1.7e+22}}, "band_at_the_fermi_surface": {"slope_over_the_undoped_band's": 1.02, "at_each_pair_of_k_points": [0.98, 1.04], "with_only_the_seven_nearest_put_down_to_the_array": 1.01, "with_the_array's_own_slowing": 1.01, "weight_kept_percent": 91, "on_the_dopant_percent": 0.9, "mostly_in_its_shell": "d", "on_the_replaced_atom_when_undoped_percent": 0.1}, "scattering_potential_for_electrons_eV_ang3": 32.0, "notes": ["The dopant's effect on the Fermi level's depth is uncertain. Against the uniform background it's -0.03 eV by the sampled k-points, but +0.02 eV by the two cells' own k-meshes, of a depth of 0.19 eV."]}}, "run_times": ["PBEsol relaxation of a doped cell in VASP, 6 runs (80 atoms): 706 to 2,116 s each on 8 vCPUs (Intel Xeon).", "r²SCAN relaxation of a doped cell in VASP, 3 runs (40 to 80 atoms): 1,062 to 4,383 s each on 32 vCPUs (AMD EPYC, Intel Xeon).", "r²SCAN relaxation of a doped cell in VASP (40 atoms): 845 s on 8 vCPUs (AMD EPYC).", "r²SCAN bands of the doped cell in VASP (40 atoms): 412 s on 16 vCPUs (AMD EPYC).", "r²SCAN relaxation of a doped cell in VASP (40 atoms): 292 s on 16 vCPUs (AMD EPYC).", "r²SCAN stress of the doped cell in VASP, 2 runs (40 atoms): 866 to 1,400 s each on 16 vCPUs (AMD EPYC, Intel Xeon).", "r²SCAN stress of the undoped cell in VASP (40 atoms): 393 s on 16 vCPUs (AMD EPYC).", "r²SCAN bands of the doped cell in VASP (40 atoms): 493 s on 32 vCPUs (AMD EPYC).", "r²SCAN bands of the undoped cell in VASP (40 atoms): 291 s on 16 vCPUs (AMD EPYC).", "r²SCAN bands of the undoped cell with carriers in a uniform background in VASP (40 atoms): 256 s on 16 vCPUs (AMD EPYC).", "TASK bands of the doped cell in VASP (40 atoms): 638 s on 32 vCPUs (AMD EPYC).", "TASK bands of the undoped cell in VASP (40 atoms): 344 s on 16 vCPUs (AMD EPYC).", "TASK bands of the undoped cell with carriers in a uniform background in VASP (40 atoms): 727 s on 16 vCPUs (AMD EPYC).", "LAK bands of the doped cell in VASP (40 atoms): 506 s on 32 vCPUs (AMD EPYC).", "LAK bands of the undoped cell in VASP (40 atoms): 421 s on 16 vCPUs (AMD EPYC).", "LAK bands of the undoped cell with carriers in a uniform background in VASP (40 atoms): 198 s on 16 vCPUs (AMD EPYC).", "HSE06 bands of the doped cell in VASP (40 atoms): 3,930 s on 32 vCPUs (AMD EPYC).", "HSE06 bands of the undoped cell in VASP (40 atoms): 2,588 s on 32 vCPUs (AMD EPYC).", "HSE06 bands of the undoped cell with carriers in a uniform background in VASP (40 atoms): 2,263 s on 32 vCPUs (Intel Xeon)."]}